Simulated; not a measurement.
{"formula": "BaMn3(CO3)4", "space_group": "R32", "property": "effective masses", "method": {"name": "r²SCAN+U without spin–orbit coupling or phonons, as the bare bands' conductivity masses, averaged over each edge's carriers at 300 K", "program": "The DFT code and BoltzTraP2 26.3.1"}, "notes": ["A carrier's mass is the harmonic mean over directions.", "The distance to the next band is the least at one k-point, among the states within 0.1 eV of the edge.", "The masses are averaged over magnetic domains.", "The moments are held in their order, which a real crystal may have lost at 300 K. Another order, even of nearly the same energy, can halve or double a heavy mass.", "These masses can depend strongly on the U, and with the same U two codes differed by a quarter in one of our tests. Real carriers in such a crystal may hop as small polarons, which are left out.", "The remaining notes are on the crystal's structure and ground state.", "In our tests on oxides of divalent Mn or Ni, the gap in r²SCAN with a U was mostly too narrow, by up to 1.8 eV.", "r²SCAN+U can choose the wrong magnetic order, or give one to a crystal that really has none."], "caution": "Some of these results are doubtful; see the notes after them.", "structure": {"cell": {"a": 9.888, "c": 8.388}, "sites": [["Ba", "3a", 0, 0, 0], ["Mn", "9d", 0.5433, 0, 0], ["C", "3b", 0, 0, 0.5], ["C", "9e", 0.4539, 0, 0.5], ["O", "9e", 0.5857, 0, 0.5], ["O", "9e", 0.8693, 0, 0.5], ["O", "18f", 0.0059, 0.2116, 0.1933]], "relaxed_in": "r²SCAN+U (U = 1.7 eV on Mn)", "starting_structure": "a calculated one from the Alexandria database"}, "values": {"electron_mass_mₑ": 2.0, "electron_masses_by_direction_mₑ": {"in the ab plane": 1.6, "along c": 4.1}, "electron_density_of_states_mass_mₑ": 3.1, "effective_density_of_conduction_states_at_300_K_per_cm3": 1.4e+20, "distance_to_the_next_conduction_band_of_its_spin_eV": 0.09, "hole_mass_mₑ": 5.6, "hole_masses_by_direction_mₑ": {"in the ab plane": 5.5, "along c": 5.7}, "hole_density_of_states_mass_mₑ": 6.9, "effective_density_of_valence_states_at_300_K_per_cm3": 4.5e+20, "distance_to_the_next_valence_band_of_its_spin_eV": 0.02}, "ground_state": {"method": "r²SCAN+U", "program": "dft", "energy_above_hull_meV_per_atom": 34, "magnetic_order": "antiferromagnetic"}, "notes_on_the_results": {"notes": ["The magnetic cell is twice as large as the crystal's primitive cell. That folds the bands, so the next band can be the same one, brought from another wavevector."], "on_the_method": {"known_error": "We have no test on magnets or on bands as narrow as its holes', whose masses depend strongly on the functional and the U, and whose real carriers often hop as small polarons."}}, "run_times": {"this_property": ["r²SCAN+U single point with band energies, 6 runs (40 atoms, 80 k-points, spin-polarised): from 52 s (bands at 1 k-point) to 9.0 min (bands at 283 k-points) on 16 vCPUs (AMD EPYC), summing to 29 min.", "BoltzTraP2, band interpolation and Boltzmann transport (40 atoms, 18 bands, 547 irreducible k-points): 8 s on 4 vCPUs (AMD EPYC).", "Together these used 7.6 vCPU-hours."]}}